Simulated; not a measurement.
{"formula": "C13H18F3NO4", "space_group": "P2_1", "property": "orbital make-up of the electronic states", "method": {"name": "r²SCAN+rVV10, with Löwdin's projections of the states", "program": "our DFT code", "known_error": "In our tests on 61 crystals, our DFT code and VASP agreed within 0.05 eV on a centre and 1 point on a share nine times in ten, but another choice of orbitals often changes a share by 10 to 60% of itself, and typically moves a centre by 0.1 eV, or by 0.3 for an early metal's d and 0.7 for a metal's p."}, "notes": ["Our DFT code projects the states on free atoms' orbitals, made orthogonal by Löwdin's method, and our own script averages over energy, so counts and shares are approximate.", "A shell's centre is the mean energy of the middle 80% of its filled states, over all its element's atoms, and its marks are the means around their 10% and 90% points. Its count includes its share of the bonds, so a formally empty shell has one too.", "Energies are from the valence-band top, and states are counted down to −12 eV. A shell may have gaps between its marks, so its centre is a mean and needn't be a level. Weight in a distant band can pull a mark far out, and the centre too.", "The shares of the highest filled and the lowest empty state are means over any states that are degenerate with them. Those within 0.3 eV can differ, since a flatter band nearby can outweigh that state.", "The rest of the states lies in shells that aren't named, such as most elements' outer s, or in no orbital, as between the atoms.", "The remaining notes are on the crystal's structure and ground state.", "In a crystal of molecules, the gap in r²SCAN+rVV10 was typically 35 to 45% narrower than by G₀W₀ in our tests."], "caution": "Some of these results are doubtful; see the notes after them.", "structure": {"cell": {"a": 9.437, "b": 5.409, "c": 13.263, "beta": 101.45}, "sites": [["C", "2a", 0.0093, 0, 0.1813], ["C", "2a", 0.0446, 0.2237, 0.254], ["C", "2a", 0.088, 0.7965, 0.7021], ["C", "2a", 0.122, 0.9371, 0.1143], ["C", "2a", 0.1676, 0.0079, 0.4081], ["C", "2a", 0.2447, 0.6194, 0.8463], ["C", "2a", 0.2678, 0.9912, 0.1767], ["C", "2a", 0.286, 0.3785, 0.3488], ["C", "2a", 0.2926, 0.4004, 0.7897], ["C", "2a", 0.2995, -0.0171, 0.4989], ["C", "2a", 0.3192, 0.2218, 0.1832], ["C", "2a", 0.3606, 0.7019, 0.9356], ["C", "2a", 0.4014, 0.3154, 0.2832], ["H", "2a", 0.0059, 0.3334, 0.7754], ["H", "2a", 0.0712, 0.3775, 0.2078], ["H", "2a", 0.0682, 0.9742, 0.6628], ["H", "2a", 0.1005, 0.0594, 0.047], ["H", "2a", 0.1083, 0.6586, 0.6467], ["H", "2a", 0.115, 0.662, 0.0155], ["H", "2a", 0.2105, 0.3412, 0.7245], ["H", "2a", 0.2319, 0.5512, 0.3218], ["H", "2a", 0.2684, 0.3584, 0.1273], ["H", "2a", 0.317, 0.2436, 0.8417], ["H", "2a", 0.3135, 0.855, 0.2346], ["H", "2a", 0.3246, 0.8652, 0.9718], ["H", "2a", 0.3369, 0.4058, 0.429], ["H", "2a", 0.3896, 0.4515, 0.7615], ["H", "2a", 0.3849, 0.5542, 0.9923], ["H", "2a", 0.4588, 0.7461, 0.9078], ["H", "2a", 0.4651, 0.4817, 0.2772], ["H", "2a", 0.4741, 0.1748, 0.3233], ["O", "2a", 0.0718, 0.8536, 0.4037], ["O", "2a", 0.098, 0.6862, 0.0851], ["O", "2a", 0.1218, 0.5564, 0.8902], ["O", "2a", 0.2104, 0.8293, 0.7825], ["N", "2a", 0.1698, 0.1934, 0.3408], ["F", "2a", 0.2895, 0.773, 0.5491], ["F", "2a", 0.3072, 0.1695, 0.5667], ["F", "2a", 0.4267, 0.975, 0.4666]], "relaxed_in": "r²SCAN+rVV10", "starting_structure": "a measured one from the Crystallography Open Database"}, "values": {"filled_shells": {"C 2p": {"electrons_per_atom": 2.6, "centre_eV": -4.91, "lower_mark_eV": -9.0, "upper_mark_eV": -1.4}, "H 1s": {"electrons_per_atom": 0.7, "centre_eV": -4.84, "lower_mark_eV": -9.3, "upper_mark_eV": -2.1}, "O 2p": {"electrons_per_atom": 4.6, "centre_eV": -3.3, "lower_mark_eV": -7.9, "upper_mark_eV": -0.4}, "N 2p": {"electrons_per_atom": 3.3, "centre_eV": -5.0, "lower_mark_eV": -10.4, "upper_mark_eV": -0.6}, "F 2p": {"electrons_per_atom": 5.1, "centre_eV": -6.28, "lower_mark_eV": -9.8, "upper_mark_eV": -4.5}}, "shares_within_0.3_eV_of_the_valence_band_top_percent": {"C 2p": 47, "O 2p": 37, "N 2p": 8, "H 1s": 5, "the rest": 3}, "shares_within_0.3_eV_of_the_conduction_band_bottom_percent": {"C 2p": 53, "O 2p": 21, "N 2p": 12, "F 2p": 5, "H 1s": 2, "the rest": 7}, "shares_of_the_highest_filled_state_percent": {"C 2p": 64, "O 2p": 25, "H 1s": 6, "N 2p": 1, "the rest": 3}, "shares_of_the_lowest_empty_state_percent": {"C 2p": 52, "O 2p": 22, "N 2p": 12, "F 2p": 5, "H 1s": 2, "the rest": 8}}, "ground_state": {"method": "r²SCAN+rVV10", "program": "our DFT code", "energy_above_hull_meV_per_atom": 271, "magnetic_order": "none"}, "notes_on_the_results": {"notes": ["What a shell has below the lowest energy that is counted, as in the 2s bands of N, O and F, is left out, so its count can be short. That limit may run through a band here, so the marks and centres of N 2p may depend on it.", "The remaining notes are on the crystal's structure and ground state.", "Its volume ends 6% smaller than in the measured structure from which it began. The calculation leaves out thermal and zero-point expansion."]}, "run_times": {"this_property": ["Our DFT code, r²SCAN+rVV10 single point with density of states (78 atoms, 45 k-points, 300-point k-mesh for the density of states): 8.8 min on 16 vCPUs (Intel Xeon)."]}}